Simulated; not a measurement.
{"formula": "Zr2IrIn", "space_group": "P4/mmm", "property": "relaxed structure and formation energy", "method": {"name": "r²SCAN", "program": "dft", "known_error": "On alloys and other crystals with few anions or none in our tests, it missed measured formation enthalpies by 0.05 eV per atom and volumes by 1.5% on average. Its competing phases and elements may have used any of our builds. Put on one zero, their energies agreed within 0.13 meV per atom in nine of ten, but about one magnetic run in fifty ended in another state."}, "notes": ["A learned potential took the relaxation's first steps, and DFT finished it. No distortion of lower symmetry was looked for, except any that an order of spins or orbitals brings, so the crystal may be unstable against one.", "The values with spin–orbit coupling rest on a further run, with no atom moved and the spins started along c. All the others leave it out.", "The hull is built from a list of measured and predicted phases of these elements, in the same method. Most of those were relaxed by a learned potential and then loosely by DFT, which in a few left the potential's cell as it was.", "In our tests the cohesive energies of 22 transition metals missed by 0.4 eV per atom on average, and a compound carries its elements' errors in proportion.", "The states at the Fermi level are averaged over about 0.1 eV.", "The formation energy is relative to ω-Zr (lower in r²SCAN than its usual form), fcc Ir and tetragonal In.", "Our list of phases has no other structure of this formula, so none was compared."], "caution": "Some of these results are doubtful; see the notes after them.", "structure": {"cell": {"a": 3.073, "c": 8.418}, "sites": [["Zr", "2g", 0, 0, 0.2171], ["Ir", "1c", 0.5, 0.5, 0], ["In", "1d", 0.5, 0.5, 0.5]], "relaxed_in": "r²SCAN", "before_relaxation": {"source": "a calculated one from the Alexandria database", "space_group": "P4/mmm", "cell": {"a": 3.099, "c": 8.38}, "sites": [["Zr", "2g", 0, 0, 0.2179], ["Ir", "1c", 0.5, 0.5, 0], ["In", "1d", 0.5, 0.5, 0.5]]}}, "values": {"formation_energy_eV_per_atom": -0.647, "energy_above_hull_meV_per_atom": 85, "cohesive_energy_eV_per_atom": 5.87, "band_gap_eV": 0.0, "states_at_fermi_level_per_eV_per_atom": 0.56, "unenhanced_sommerfeld_coefficient_mJ_per_K2_per_mol_of_atoms": 1.31, "density_g_per_cm3": 10.23, "volume_Å3_per_atom": 19.87, "magnetic_order": "antiferromagnetic", "kind_of_order_is_decided_in_this_method": true, "net_moment_μB_per_formula_unit": 0.0, "formation_energy_with_spin_orbit_eV_per_atom": -0.645, "band_gap_with_spin_orbit_eV": 0.0, "states_at_fermi_level_with_spin_orbit_per_eV_per_atom": 0.54, "dimensions_of_bonding": 3, "is_polar": false, "nearest_neighbours_Å": {"Zr–Ir": 2.84, "In–In": 3.07}, "neighbours": {"Zr": "4 Ir at 2.84 Å, 4 Zr at 3.07 Å and 4 In at 3.22 Å", "Ir": "8 Zr at 2.84 Å and 4 Ir at 3.07 Å [cuboctahedron]", "In": "4 In at 3.07 Å and 8 Zr at 3.22 Å [cuboctahedron]"}, "lowest_mixture_of_other_formulas": [{"formula": "Zr5Ir2In4", "space_group": "Pbam", "share_of_atoms": 0.688, "formation_energy_eV_per_atom": -0.677, "structure_is_by_analogy": true}, {"formula": "Zr5Ir3", "space_group": "P6_122", "share_of_atoms": 0.25, "formation_energy_eV_per_atom": -0.825, "structure_is_from": "the Materials Project"}, {"formula": "ZrIr", "space_group": "Cmcm", "share_of_atoms": 0.062, "formation_energy_eV_per_atom": -0.972, "structure_is_from": "the Materials Project"}], "energy_above_that_mixture_meV_per_atom": 85}, "notes_on_the_results": {"notes": ["DFT often gives a metal weak moments that the real one lacks, so this one's may not be real."]}, "run_times": {"relaxation_and_ground_state": ["The learned potential PET-MAD, first guess at the structure, which DFT may not use (4 atoms): 13 s on 4 vCPUs (AMD EPYC).", "r²SCAN single point, 16 runs: from 5 s (4 atoms, 128 k-points, spin-polarised) to 46 s (8 atoms, 256 k-points, spin-polarised, light settings) on 4 vCPUs (Intel Xeon), summing to 5.0 min.", "r²SCAN single point (8 atoms, 1,350 k-points, spin-polarised): 29 s on 16 vCPUs (Intel Xeon).", "r²SCAN relaxation (4 atoms, 432 k-points, spin-polarised, 4 steps): 15 s on 4 vCPUs (Intel Xeon).", "r²SCAN relaxation, 2 runs (spin-polarised): 26 s (8 atoms, 1,350 k-points, 4 steps) and 38 s (4 atoms, 2,700 k-points, 5 steps) on 16 vCPUs (Intel Xeon).", "r²SCAN single point with band energies (8 atoms, 1,350 k-points, bands at 162 k-points, spin-polarised): 32 s on 16 vCPUs (Intel Xeon).", "r²SCAN single point with density of states (8 atoms, 162 k-points, 1,296-point k-mesh for the density of states, spin-polarised): 18 s on 16 vCPUs (Intel Xeon).", "r²SCAN+SOC single point with density of states (8 atoms, 162 k-points, 1,296-point k-mesh for the density of states): 69 s on 16 vCPUs (Intel Xeon).", "Together these used 79 vCPU-minutes."]}}